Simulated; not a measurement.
{"material": "amorphous HfO₂", "defect": "Ge in place of Hf", "method": "These results are calculated by density functional theory, in the hybrid HSE06 unless a key names another functional. The film is modelled by 6 periodic cells, with no surface, which were chosen from 12 for a low energy and a wide gap. First the learned potential PET-MAD-S 1.6 quenched them from the melt at about 70 K/ps, with springs to keep hot anions from pairing. r²SCAN then aged each by keeping whichever of over 100 local disturbances lowered it, and r²SCAN+rVV10 relaxed it to zero stress. Plain r²SCAN then relaxed its atoms once more. Each site is a random Hf atom of a cell. The film only relaxes about the defect, and isn't melted or annealed with it, so an impurity that was there during growth may be bonded otherwise. Our plane-wave PAW DFT code relaxed each charge at fixed volume and spin, first in r²SCAN (500 eV) from distorted starts and from the neighbouring charges' structures, and then in HSE06 (450 eV) from the best of those, at Γ. Spin–orbit coupling and zero-point motion are left out. Charged cells have Kumagai and Oba's correction, and vertical levels that of Gake et al., both in our own code, with the film's dielectric constants from perturbation theory in r²SCAN, at Γ in one to three of its cells.", "known_error": "In our tests, mostly on vacancies, H and main-group guests in oxides and nitrides, a site's thermodynamic level in HSE06 moved by 0.05 eV in VASP at the same structures (root mean square), by 0.2 in a cell four times as large, and by 0.2 with 60% more starts, which moved a mean of six sites by 0.1. Most hardly moved, and a few by 1 eV or more. Those starts moved HSE06's vertical levels by 0.4 eV, and formation energies in both HSE06 and r²SCAN by 0.2, apart from two sites in Si₃N₄. Where we compared them, HSE06's gaps of such cells lay from about 1.5 eV under measured ones (SiO₂ and AlN) to about 1 over (Nb₂O₅), so whether a level near an edge is in a real film's gap isn't settled.", "check_against_measurements": "In HSE06, eleven vertical levels in amorphous oxides were 0.9 eV from measured absorption, photoemission and detrapping energies (root mean square), which misses our bar of 0.6, though an absorption also has the attraction that these leave out. The error in a change was 1.2 eV, against 2.1 for predicting none. HSE06's thermodynamic levels in two silicate glasses failed against redox potentials in melts: under 80% of pairs were in order, and changes were worse than predicting none. A melt compensates each charge and these cells don't, and the errors follow the defect's charge, by about 1 eV for each unit.", "definitions": "A level is the Fermi level at which two relaxed charges are equal in energy, whatever barrier lies between them. A vertical level keeps the atoms of its first charge, and has no attraction between electron and hole. Each method's edges are its own highest filled and lowest empty levels of the same cell with nothing added. They can be tail states, and they and the film's own traps can lie on the miscoordinated atoms that a fast quench leaves. U is the level at which a charge gains an electron less that at which it loses one. It is given only at sites where every carrier is on or beside the defect, and the spin on the Ge changes in both steps with no bond between anions made or broken, so its mean needn't be the difference of the mean levels. A carrier counts as spread if under about half of it lies in a sphere of 15 atoms' volume. So small a cell can't hold a shallow, hydrogen-like state. A state with no unpaired electron is spin-restricted. Each method has its own state of each charge, which is the lowest that it found, except that one with a spread carrier has to be 0.7 eV lower to count, and one with a carrier trapped elsewhere 0.5 eV. Charges that weren't tried can be lower, as the film itself can trap further carriers. A bond is any contact within 0.45 Å of the covalent radii's sum that no third atom bridges at over 80°. Formation energies have the Fermi level at the method's own valence edge, and exchange atoms with Ge and hcp Hf. They leave out what the glass itself gained, where undoing the defect shows a gain. If the Ge held all the change, its formal valence would be the charge plus 4. An atom's spin or share is that in its Voronoi cell.", "charges_tried": ["+1", "0", "−1", "−2"], "site": "1 of 6", "place_angstrom": [7.87, 7.48, 5.91], "bonds_of_the_Hf_that_was_there_in_r2scan": "O at 2.09, O at 2.09, O at 2.10, O at 2.12, O at 2.14, O at 2.15, O at 2.34 Å", "the_host_cells_atoms_by_number_of_bonds_in_r2scan": {"Hf": {"6": 14, "7": 14, "8": 8}, "O": {"2": 1, "3": 41, "4": 29, "5": 1}}, "structure_before_relaxing_made_from_the_r2scan_host": {"lattice_angstrom": [[10.566, 0.143, -0.157], [0.142, 10.863, -0.103], [-0.16, -0.101, 11.085]], "positions_angstrom": {"Hf1": [2.83, 9.88, 4.2], "Hf2": [1.1, 7.46, 5.82], "Hf3": [1.39, 3.92, 6.67], "Hf4": [3.85, 0.9, 6.82], "Hf5": [7.63, 8.93, 0.02], "Hf6": [0.51, 0.97, 2.54], "Hf7": [5.43, 5.91, 0.82], "Hf8": [6.88, 2.79, 9.57], "Hf9": [0.2, 3.37, 9.79], "Hf10": [7.76, 5.95, 9.0], "Hf11": [4.7, 8.28, 9.58], "Hf12": [6.27, 1.46, 5.02], "Hf13": [2.4, 4.17, 1.29], "Hf14": [4.3, 10.54, 1.34], "Hf15": [9.91, 8.02, 3.05], "Hf16": [9.15, 10.54, 5.29], "Hf17": [3.37, 2.3, 9.87], "Hf18": [4.66, 7.24, 6.59], "Hf19": [7.89, 0.35, 2.36], "Hf20": [9.37, 0.56, 10.02], "Hf21": [6.86, 10.21, 8.13], "Hf22": [10.09, 8.23, 8.78], "Hf23": [8.76, 3.55, 6.16], "Hf24": [6.33, 8.5, 3.11], "Hf25": [0.06, 4.59, 3.46], "Hf26": [2.98, 2.38, 4.25], "Hf27": [1.3, 10.69, 7.79], "Hf28": [5.25, 2.62, 1.64], "Hf29": [8.43, 3.65, 1.19], "Hf30": [0.07, 6.25, 0.44], "Hf31": [2.57, 5.91, 9.0], "Hf32": [5.49, 4.24, 6.86], "Hf33": [1.37, 9.25, 11.39], "Hf34": [6.95, 5.21, 3.91], "Hf35": [3.57, 5.76, 3.68], "O36": [3.37, 9.23, 10.92], "O37": [9.57, 8.49, 5.09], "O38": [4.22, 0.54, 4.81], "O39": [8.63, 4.25, 3.15], "O40": [2.27, 2.12, 6.36], "O41": [9.65, 5.28, 9.69], "O42": [1.65, 5.54, 2.61], "O43": [7.63, 1.1, 8.89], "O44": [7.4, 4.0, 7.93], "O45": [3.64, 5.94, 1.58], "O46": [0.39, 12.24, 8.94], "O47": [6.81, 3.52, 5.24], "O48": [5.11, 5.43, 5.17], "O49": [10.19, 3.73, 7.6], "O50": [8.99, 2.66, 10.37], "O51": [10.46, 3.65, 5.08], "O52": [4.62, 2.68, 5.79], "O53": [3.1, 7.26, 5.18], "O54": [4.35, 1.15, 11.2], "O55": [5.33, 8.9, 7.7], "O56": [0.48, 11.11, 0.58], "O57": [2.15, -0.59, 2.12], "O58": [1.9, 2.61, -0.04], "O59": [2.14, 3.74, 8.69], "O60": [1.23, 8.68, 4.12], "O61": [7.28, 10.46, 4.15], "O62": [7.04, 4.73, 10.56], "O63": [3.84, 1.41, 2.5], "O64": [6.16, 7.8, 1.01], "O65": [2.97, 0.69, 8.67], "O66": [1.38, 2.88, 2.81], "O67": [6.01, 9.84, 10.01], "O68": [10.43, 4.32, 0.96], "O69": [8.49, 10.78, 0.35], "O70": [8.93, 7.05, 7.67], "O71": [0.64, 8.7, 7.35], "O72": [0.51, 8.13, 1.46], "O73": [8.61, 9.6, 9.19], "O74": [5.5, 6.5, 3.01], "O75": [8.98, 7.48, 10.52], "O76": [10.68, 6.4, 4.44], "O77": [6.57, 1.85, 3.04], "O78": [4.28, 3.85, 0.23], "O79": [2.4, 4.37, 4.91], "O80": [1.57, 5.08, 10.73], "O81": [3.95, 5.31, 7.51], "O82": [3.97, 3.81, 2.96], "O83": [7.83, 7.12, 3.82], "O84": [8.25, 5.44, 5.61], "O85": [5.99, 8.08, 5.23], "O86": [9.84, 10.76, 3.3], "O87": [0.06, 11.17, 6.43], "O88": [6.11, -0.6, 1.78], "O89": [9.62, 6.34, 2.04], "O90": [6.39, 6.3, 7.3], "O91": [4.21, 6.37, 10.19], "O92": [3.28, 7.69, 8.19], "O93": [6.61, 7.43, 9.67], "O94": [6.91, 2.36, 0.45], "O95": [5.85, 0.65, 6.95], "O96": [9.22, 1.97, 2.02], "O97": [1.09, 7.4, 10.07], "O98": [8.2, 1.56, 5.74], "O99": [6.47, 4.42, 1.95], "O100": [8.0, 9.49, 6.66], "O101": [0.52, 9.84, 9.56], "O102": [8.29, 8.94, 2.13], "O103": [1.32, 5.94, 7.26], "O104": [1.69, 0.76, 4.18], "O105": [2.78, 10.13, 6.31], "O106": [4.37, 9.18, 3.05], "O107": [5.03, 2.86, 8.65], "Ge108": [7.87, 7.48, 5.91]}}, "gap_in_hse06_ev": 5.63, "gap_in_r2scan_ev": 4.49, "levels": [{"charges": "+1/0", "above_valence_edge_in_hse06_ev": 0.9, "below_conduction_edge_in_hse06_ev": 4.73, "above_valence_edge_in_r2scan_ev": 0.28, "notes_on_hse06": ["Here the spin changes on the atoms beside the Ge, and hardly on the Ge itself."]}, {"charges": "0/−1", "above_valence_edge_in_hse06_ev": 4.3, "below_conduction_edge_in_hse06_ev": 1.34, "above_valence_edge_in_r2scan_ev": 3.36}, {"charges": "−1/−2", "above_valence_edge_in_hse06_ev": 3.04, "below_conduction_edge_in_hse06_ev": 2.59, "above_valence_edge_in_r2scan_ev": 2.3}, {"charges": "0/−2", "above_valence_edge_in_hse06_ev": 3.67, "below_conduction_edge_in_hse06_ev": 1.96, "above_valence_edge_in_r2scan_ev": 2.83}], "vertical_levels": [{"from_charge": "+1", "to_charge": "0", "above_valence_edge_in_hse06_ev": 2.47, "below_conduction_edge_in_hse06_ev": 3.16}, {"from_charge": "−1", "to_charge": "0", "above_valence_edge_in_hse06_ev": 2.0, "below_conduction_edge_in_hse06_ev": 3.64}, {"from_charge": "−1", "to_charge": "−2", "above_valence_edge_in_hse06_ev": 4.74, "below_conduction_edge_in_hse06_ev": 0.89}, {"from_charge": "−2", "to_charge": "−1", "above_valence_edge_in_hse06_ev": 1.61, "below_conduction_edge_in_hse06_ev": 4.02}], "u_by_charge_in_hse06_ev": {"−1": -1.25}, "states_in_hse06": [{"charge": "+1", "unpaired_electrons": 1, "carriers": "on or beside the defect", "lowest_of_the_charges_tried_at_fermi_levels": "below 0.90 eV", "formation_energy_in_r2scan_ev": 6.5, "correction_included_in_hse06_ev": -0.12, "bonds_of_the_added_Ge": "O at 1.80, O at 1.80, O at 1.82, O at 1.89, O at 2.01 Å", "atoms_with_most_spin": [{"atom": "O83", "spin": 0.65, "from_the_added_atom_angstrom": 2.6, "bonds": "Hf at 2.11, Hf at 2.20, Hf at 2.31 Å"}, {"atom": "O89", "spin": 0.21, "from_the_added_atom_angstrom": 4.3, "bonds": "Hf at 2.00, Hf at 2.07, Hf at 2.30 Å"}, {"atom": "O85", "spin": 0.12, "from_the_added_atom_angstrom": 1.8, "bonds": "Ge at 1.80, Hf at 2.35, Hf at 2.35, Hf at 2.69 Å"}], "other_minima": [{"uncorrected_energy_over_this_in_hse06_ev": -0.26, "unpaired_electrons": 1, "carriers": "some trapped elsewhere in the film"}, {"uncorrected_energy_over_this_in_hse06_ev": 0.13, "unpaired_electrons": 1}, {"uncorrected_energy_over_this_in_hse06_ev": 0.17, "unpaired_electrons": 1}], "unpaired_electrons_tried_in_either_method": [1], "starts": {"HSE06": 4, "r²SCAN": 10}, "largest_force_ev_per_angstrom": 0.036, "relaxed_positions_of_atoms_that_moved_over_0.15_angstrom": {"Hf18": [4.73, 7.08, 6.6], "Hf34": [6.9, 5.31, 4.01], "O37": [9.44, 8.41, 5.06], "O55": [5.42, 8.78, 7.61], "O70": [8.76, 7.14, 7.64], "O81": [3.78, 5.19, 7.42], "O83": [7.97, 7.03, 3.42], "O84": [8.24, 5.68, 5.63], "O85": [6.53, 7.69, 5.22], "O90": [6.17, 6.04, 7.57], "Ge108": [8.15, 7.54, 5.99]}}, {"charge": "0", "unpaired_electrons": 0, "lowest_of_the_charges_tried_at_fermi_levels": "above 0.90 eV and below 3.67 eV", "formation_energy_in_r2scan_ev": 6.79, "bonds_of_the_added_Ge": "O at 1.80, O at 1.81, O at 1.82, O at 1.87, O at 2.02 Å", "unpaired_electrons_tried_in_either_method": [0], "starts": {"HSE06": 1, "r²SCAN": 9}, "largest_force_ev_per_angstrom": 0.019, "relaxed_positions_of_atoms_that_moved_over_0.15_angstrom": {"O70": [8.65, 7.21, 7.52], "O81": [3.72, 5.14, 7.4], "O85": [6.42, 7.89, 5.49], "O90": [6.1, 6.03, 7.64], "O100": [8.26, 9.8, 6.82], "Ge108": [8.12, 7.35, 5.73]}}, {"charge": "−1", "unpaired_electrons": 1, "carriers": "on or beside the defect", "formation_energy_in_r2scan_ev": 10.15, "correction_included_in_hse06_ev": 0.28, "bonds_of_the_added_Ge": "O at 1.85, O at 1.89, O at 1.92, O at 1.97 Å", "atoms_with_most_spin": [{"atom": "Ge108", "spin": 0.49}, {"atom": "O83", "spin": 0.11, "from_the_added_atom_angstrom": 2.0, "bonds": "Ge at 1.97, Hf at 2.09, Hf at 2.17, Hf at 2.52 Å"}], "unpaired_electrons_tried_in_either_method": [1], "starts": {"HSE06": 1, "r²SCAN": 15}, "largest_force_ev_per_angstrom": 0.032, "relaxed_positions_of_atoms_that_moved_over_0.15_angstrom": {"Hf18": [4.74, 7.3, 6.47], "O81": [3.67, 5.05, 7.39], "O83": [7.74, 7.19, 3.94], "O85": [5.52, 8.38, 5.04], "O90": [6.12, 6.1, 7.53], "O100": [8.17, 9.68, 6.75], "O106": [4.26, 9.13, 2.86], "Ge108": [8.21, 7.35, 5.85]}}, {"charge": "−2", "unpaired_electrons": 0, "carriers": "on or beside the defect", "lowest_of_the_charges_tried_at_fermi_levels": "above 3.67 eV", "formation_energy_in_r2scan_ev": 12.45, "correction_included_in_hse06_ev": 0.66, "bonds_of_the_added_Ge": "O at 1.92, O at 2.02, O at 2.04, O at 2.13, Hf at 3.21 Å", "unpaired_electrons_tried_in_either_method": [0, 2], "starts": {"HSE06": 1, "r²SCAN": 19}, "largest_force_ev_per_angstrom": 0.025, "relaxed_positions_of_atoms_that_moved_over_0.15_angstrom": {"Hf1": [3.16, 9.63, 4.37], "Hf3": [1.54, 3.94, 6.66], "Hf6": [0.62, 0.84, 2.53], "Hf14": [4.33, 10.52, 1.13], "Hf18": [4.8, 7.34, 6.43], "Hf24": [6.15, 8.51, 3.07], "O36": [3.35, 9.14, 10.74], "O41": [9.54, 5.21, 9.77], "O56": [0.17, 10.87, 0.66], "O57": [2.18, -0.26, 1.61], "O61": [7.38, 10.53, 4.25], "O62": [6.87, 4.78, 10.53], "O63": [3.98, 1.34, 2.49], "O69": [8.23, 10.9, 0.35], "O73": [8.54, 9.59, 9.39], "O81": [3.6, 4.95, 7.36], "O83": [7.62, 7.2, 3.8], "O85": [5.14, 8.62, 4.9], "O87": [0.23, 11.27, 6.29], "O90": [6.03, 6.08, 7.62], "O92": [3.4, 7.54, 8.03], "O97": [1.0, 7.38, 9.94], "O98": [8.31, 1.66, 5.7], "O100": [8.42, 9.83, 6.98], "O104": [1.9, 0.51, 4.05], "O105": [2.89, 10.1, 6.43], "O106": [4.12, 9.09, 2.67]}}]}